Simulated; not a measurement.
{"formula": "Rb2Sn2Te3", "space_group": "C2/c", "property": "electric field gradients and quadrupole couplings", "method": {"name": "r²SCAN+rVV10", "program": "dft", "known_error": "In our tests on 74 crystals, 83 quadrupole couplings of various elements lay typically 10% from the measured ones, and within 25% four times in five, though small ones can be far off."}, "notes": ["The gradients are for atoms at rest. Vzz is the tensor's principal value of largest size. A coupling is the size of eQVzz/h, for the isotope's tabulated quadrupole moment Q (Stone, IAEA, INDC(NDS)-0833, 2021). A site's number counts its element's sites in the structure's order.", "Spin–orbit coupling is left out, which can move the gradients at and beside Sn and Te. In our tests it moved some heavy elements' by next to nothing, and Bi's in Bi₂Se₃ by over half.", "The remaining notes are on the crystal's structure and ground state.", "Without spin–orbit coupling, a narrow gap in r²SCAN+rVV10 of a compound of Sb, Te, Hg or Tl can be too wide as well as too narrow."], "values": {"sites": {"Rb": {"Vzz_1e21_V_per_m2": 2.25, "asymmetry": 0.34, "Vzz_axis": "at 77° to its shortest bond (to Te)", "isotope": "87Rb", "quadrupole_coupling_size_MHz": 7.26, "highest_NQR_line_MHz": 3.7}, "Sn": {"Vzz_1e21_V_per_m2": -11.4, "asymmetry": 0.28}, "Te1": {"Vzz_1e21_V_per_m2": 34.1, "asymmetry": 0.21}, "Te2": {"Vzz_1e21_V_per_m2": 24.0, "asymmetry": 0.79}}}, "structure": {"cell": {"a": 13.722, "b": 9.833, "c": 8.413, "beta": 104.21}, "sites": [["Rb", "8f", 0.0991, 0.2015, 0.0481], ["Sn", "8f", 0.1731, 0.4301, 0.5334], ["Te", "4e", 0, 0.484, 0.25], ["Te", "8f", 0.1691, 0.1579, 0.6533]], "relaxed_in": "r²SCAN+rVV10", "starting_structure": "a calculated one from the Open Quantum Materials Database"}, "ground_state": {"method": "r²SCAN+rVV10", "program": "dft", "energy_above_hull_meV_per_atom": 57, "magnetic_order": "none"}, "run_times": {"this_property": ["r²SCAN+rVV10 single point with electric field gradients (14 atoms, 80 k-points): 12 s on 16 vCPUs (Intel Xeon)."]}}